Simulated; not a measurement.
{"formula": "MgCrVS4", "space_group": "Imma", "property": "refractive index and optical absorption", "method": {"name": "r²SCAN by independent particles, moved to HSE06's gap, without excitons, local fields, phonons or spin–orbit coupling", "program": "dft", "known_error": "We have no test on magnets, and in our tests on 54 other crystals with direct gaps over 1.2 eV, it missed the refractive index measured below the gap by 3% on average."}, "notes": ["HSE06 can open a false gap in a magnetic chalcogenide, pnictide or intermetallic compound of V, Cr, Fe, Co or Ni that is really a metal, or make a real gap far too wide: in one of our tests three times the measured one.", "The onsets share the error of HSE06's gap. In our tests on 44 magnetic insulators of 3d metals, HSE06 missed the measured gap, mostly an edge of absorption, by 0.7 eV on average, and was usually too wide.", "Coordinates of k are in the reciprocal axes of the conventional cell.", "The remaining notes are on the crystal's structure and ground state.", "r²SCAN can choose the wrong magnetic order, or give one to a crystal that really has none."], "caution": "Some of these results are doubtful; see the notes after them.", "structure": {"cell": {"a": 7.116, "b": 7.211, "c": 10.395}, "sites": [["Mg", "4e", 0, 0.25, 0.6254], ["Cr", "4a", 0, 0, 0], ["V", "4c", 0.25, 0.25, 0.25], ["S", "8h", 0, 0.0186, 0.2335], ["S", "8i", 0.2272, 0.25, 0.0131]], "relaxed_in": "r²SCAN", "starting_structure": "a calculated one from the Alexandria database"}, "values": {"refractive_index_at_long_wavelengths": 2.69, "electronic_permittivity": 7.23, "refractive_index_at_589_nm": 2.73, "refractive_index_at_589_nm_by_polarisation": {"along a": 2.55, "along b": 2.81, "along c": 2.92}, "birefringence_at_long_wavelengths": 0.315, "birefringence_at_589_nm": 0.328, "abbe_number": null, "onset_of_direct_absorption_at_1_per_μm_eV": 1.74, "onset_above_band_gap_eV": 0.0, "onset_of_direct_absorption_at_10_per_μm_eV": 1.77, "direct_absorption_at_589_nm_per_μm": 21, "efficiency_of_an_ideal_solar_cell_0.5_μm_thick_by_direct_absorption_percent": 28.2}, "ground_state": {"method": "r²SCAN", "program": "dft", "energy_above_hull_meV_per_atom": 31, "magnetic_order": "ferromagnetic"}, "notes_on_the_results": {"notes": ["Every transition is moved up by 1.32 eV, which makes the least direct gap 1.74 eV, as in HSE06. That is also its band gap.", "The transition across r²SCAN's least direct gap, at a point near k = (0.19, 0.25, 0.5), is weak: its Kane energy 2|p|²/m is 0.15 eV, as a mean over polarisations (0.35 along a, 0.02 along b and 0.07 along c). No transition at that point up to 3.0 eV higher has a mean Kane energy of 1 eV. But absorption is strong just above that gap, so the transition across the least direct gap doesn't describe the edge.", "Some polarisation reaches 1 per μm at 1.74 eV, and at 1.85 eV all of them do, a spread of 0.11 eV. By axis, it is first reached at 1.74 eV along a, 1.76 eV along b and 1.74 eV along c.", "Up to 9 eV, the mean ε₂, smoothed by 0.1 eV, has peaks of 4.8 at 1.9 eV, 7.9 at 4.8 eV and 8.4 at 6.3 eV.", "Light of 589 nm lies above the direct gap, so the index there is the real part of a complex one, which we haven't tested and which can change fast with the wavelength. The mean index doesn't rise from 656 nm to 486, where it is 2.96 and 2.42, so it has no Abbe number.", "Sunlight (AM1.5G) offers 21.3 mA/cm² above the band gap of 1.74 eV, of which a film 500 nm thick on a mirror, with no reflection at its front, absorbs 21.2. With only the radiative loss of a perfect absorber with that gap, a film's efficiency would be 28.2%. That is as uncertain as the absorption near the edge.", "The shift exceeds the gap that it corrects, so the strength of the absorption near the edge is uncertain. Where that absorption is strong, the index is uncertain too, even at long wavelengths. In a magnet one shift for all transitions is crude, and those within an ion's own shell, which colour many such crystals, are missing. Its magnetic order, with its orbitals, has less symmetry than the given structure, and so adds to any difference between polarisations. Domains, or warmth, would average that part out.", "The order of its spins splits polarisations that the given structure makes alike, so the spread of the onsets is unsure, and the birefringence may owe something to that order.", "The remaining notes are on the crystal's structure and ground state.", "The crystal's relaxation began in space group Imm2 with 14 atoms in the primitive cell, and ended within 0.03 Å of the higher symmetry of space group Imma.", "A distortion to a lower symmetry strains the crystal by up to 0.5%, which is averaged out in the structure that is given.", "Calculated moments can open a gap as narrow as this crystal's in one that is really a metal, as r²SCAN's do in TaSe₂, though a real gap may also be wider."]}, "run_times": {"this_property": ["HSE06 single point with band energies (14 atoms, 3×3×3 k-mesh, bands at 7 k-points, spin-polarised): 82 s on 16 vCPUs (AMD EPYC).", "r²SCAN single point with independent-particle optics (14 atoms, 144 k-points, 36-point k-mesh for the optics, 139 bands, k·p interpolation between the k-points, spin-polarised): 74 s on 16 vCPUs (AMD EPYC).", "r²SCAN single point with independent-particle optics (14 atoms, 144 k-points, 1 k-point for the optics, 38 empty bands, spin-polarised): 5.8 min on 16 vCPUs (AMD EPYC).", "Together these used 2.2 vCPU-hours."]}}